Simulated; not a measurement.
{"layers_of": "CH3O", "formula": "CH3O", "series": "Only the coverage changes.", "face": "CoAl(110)", "about": "Part of a network of reactions for the thermal atomic layer deposition of CoAl on itself. The slab was cut from the crystal at rev-vdW-DF2's lattice (a = 2.839 Å), and is 6.2 Å thick, with its lowest 50% of atoms held and Al and Co outermost. It's the face that NiAl and RhAl have lowest in rev-vdW-DF2, and its surface energy is 5% above that of CoAl's own lowest, (210), at the middle of the film's range of chemical potentials. In rev-vdW-DF2's tests of this slab with Cl, CO and an adatom, a finer k-mesh than the energies' moved an energy of adsorption by up to 0.02 eV (0.8%), a wider cell (where the site was the same) by 0.006 eV (0.3%), and more held layers by 0.04 eV (1.9%), where the percentages are of those energies' mean size. The clean slab has no moment in rev-vdW-DF2, but r²SCAN+rVV10 has a magnetic state that is 41 meV an atom lower, which isn't used.", "method": "Plane-wave PAW DFT in our DFT code. rev-vdW-DF2 made the structures and vibrations, from starts that learned potentials proposed, and r²SCAN+rVV10, optB88-vdW and RPBE are single points on those structures. optB88-vdW is close kin to rev-vdW-DF2, so their agreement shows little. RPBE has no dispersion, so it binds large fragments too weakly, to the slab and to each other. A star marks what is adsorbed. Energies are electronic, with no zero-point energy unless they say so. PET-MAD ran with D3 dispersion. The slab is Al32Co32, with its lowest 32 atoms held, in a cell of 0.91 nm² by 25 Å, with a dipole correction. Its k-mesh is 2×2 shifted for structures and 3×3 shifted for energies, which are extrapolated from a Gaussian smearing of 0.2 eV. Each energy had a search for lower electronic states. rev-vdW-DF2's also tested for a magnet, and the other methods have spin only where it found one. Each layer is the lowest that was found with every copy whole and touching the slab, and with no atom of the slab over about 1.8 Å from its site. It has to repeat with the cell, so an order that doesn't fit is missed. Copies may not come within bonding distance, of about 1.25 single bonds, except by metal, Si or B atoms, or as bare P. Nothing here tests a layer against breaking up, or against a compound of the film.", "known_errors": ["Against 9 binding energies of H, O and small molecules on Ru, Rh and Ir, derived from measurements, the mean absolute error was 0.33 eV (29% of the mean size) in rev-vdW-DF2, 0.49 (43%) in r²SCAN+rVV10, 0.33 (29%) in optB88-vdW and 0.29 (25%) in RPBE. In rev-vdW-DF2, all of them were too strong. RPBE's error is mostly that of NH₃ and two alkanes, which it binds too weakly or not at all. In rev-vdW-DF2, 7 differences between them of over 0.2 eV (0.61 on average) were 25% off, and 100% had the right sign. So rev-vdW-DF2 missed our pass mark (0.2 eV and 25%, with differences under 50% off and 85% right in sign). Trends between faces are barely tested. No measured case had a halogen, a precursor or a large ligand, or was on Mo or a compound.", "Against the 7 densest layers seen in vacuum on Ru and Rh, the mean absolute error was 0.10 of a layer (17% of the mean size) in rev-vdW-DF2, 0.14 (23%) in r²SCAN+rVV10, 0.10 (17%) in optB88-vdW and 0.08 (14%) in RPBE. Ours end where one more molecule binds by under 30 kT, partly at assumed temperatures, and Cl's and Br's were 56% and 31% too dense in rev-vdW-DF2, though slow sticking may limit the measured ones. Against 2 measured falls of binding with coverage on Ru, the mean absolute error was 0.18 eV (41% of the mean size) in rev-vdW-DF2, 0.15 (34%) in r²SCAN+rVV10, 0.18 (40%) in optB88-vdW and 0.07 (16%) in RPBE. So rev-vdW-DF2 met our pass mark (20% in the layers, and 0.2 eV and 50% in the falls). No measured case was of a large ligand, or on Mo or a compound.", "For 42 random fragments and faces, a search twice as long from another seed differed by 0.010 eV a copy on average over 216 counts (4% of their mean change with coverage), and 0.24 at worst, where no atom of the slab had moved by over 0.8 Å. Where one had, it was 0.037 eV a copy on average over 69 counts (11% of their mean change with coverage), and 0.23 at worst.", "In 54 random cases with no spin in the narrower cells, VASP's r²SCAN+rVV10 gave the changes in a copy's mean energy with coverage within 0.011 eV of this program's on average (2.4% of their mean size), and 0.05 eV at worst."], "search": "At each count the learned potential PET-MAD began 64 to 96 relaxations, of ordered and random arrangements and of changes to the lowest. Another learned potential also ranked the lowest, with short anneals. DFT relaxed up to 4 of each count, and a lower one may exist.", "reaction": "CH4(g) + H2O(g) → CH3O* + 1.5 H2(g)", "how_to_read": "A further copy's energy is the mean for those added since the row before. Structures have z from the clean slab's highest atom, and leave out H. Distances between copies leave out H. Only the last listed copy vibrates, with everything else still, and it needn't be a typical one.", "clean_face_in_rev-vdW-DF2": {"sides_Å": [[9.83, 0.0], [-3.28, 9.27]], "repeats_of_its_smallest_cell": 8, "work_function_eV": 5.0, "highest_atoms_Å": "Al 4.92 6.95 -2.12; Al 0.00 6.95 -2.12; Al 3.28 4.64 -2.12; Al 6.56 2.32 -2.12; Al -1.64 4.64 -2.12; Al 1.64 2.32 -2.12; Al 1.64 9.27 -2.12; Al -3.28 9.27 -2.12; Co 5.74 4.64 -2.14; Co 0.82 4.64 -2.14; Co 4.10 2.32 -2.14; Co 4.10 9.27 -2.14; Co -0.82 2.32 -2.14; Co -0.82 9.27 -2.14; Co 2.46 6.95 -2.14; Co -2.46 6.95 -2.14; Al 6.56 5.80 0.00; Al 1.64 5.79 0.00; Al 4.92 3.48 0.00; Al 8.19 1.16 0.00; Al 0.00 3.48 0.00; Al 3.28 1.16 0.00; Al 3.28 8.11 0.00; Al -1.64 8.11 0.00; Co 4.10 5.80 -0.20; Co -0.82 5.80 -0.20; Co 2.46 3.48 -0.20; Co 5.74 1.16 -0.20; Co 7.37 3.48 -0.20; Co 0.82 1.16 -0.20; Co 0.82 8.11 -0.20; Co 5.73 8.11 -0.20"}, "layers": [{"copies": 1, "per_nm²": 1.1, "each_further_copy_eV": {"rev-vdW-DF2": 0.02, "r²SCAN+rVV10": -0.07, "optB88-vdW": -0.08, "RPBE": 0.9, "range": "0.98 eV, 366% of their mean size (0.10 eV without RPBE)", "signs": "differ, but only by RPBE's"}, "in_rev-vdW-DF2": {"copies_by_their_bonds": {"O to 1 Al and 2 Co": 1}, "bonds_to_the_slab_Å": {"O–Al": "1.85", "O–Co": "2.04"}, "mean_bader_charge_e": -0.74, "work_function_eV": 4.41, "largest_move_of_a_slab_atom_Å": 0.19, "the_last_copy's_wavenumbers_cm-1": "106 121 161 291 297 405 990 1133 1146 1413 1428 1434 2929 3009 3018", "structure_Å": "C -2.76 8.90 2.58; O -2.67 8.84 1.15"}}, {"copies": 2, "per_nm²": 2.2, "each_further_copy_eV": {"rev-vdW-DF2": -0.02, "r²SCAN+rVV10": -0.13, "optB88-vdW": -0.12, "RPBE": 0.85, "range": "0.98 eV, 350% of their mean size (0.11 eV without RPBE)", "signs": "differ, but only by RPBE's"}, "mean_of_all_copies_eV": {"rev-vdW-DF2": 0.0, "r²SCAN+rVV10": -0.1, "optB88-vdW": -0.1, "RPBE": 0.87}, "in_rev-vdW-DF2": {"copies_by_their_bonds": {"O to 1 Al and 2 Co": 2}, "bonds_to_the_slab_Å": {"O–Al": "1.85", "O–Co": "2.05"}, "to_the_nearest_other_copy_Å": "5.67", "mean_bader_charge_e": -0.75, "work_function_eV": 3.93, "largest_move_of_a_slab_atom_Å": 0.2, "the_last_copy's_wavenumbers_cm-1": "98 119 160 287 297 403 997 1133 1146 1411 1428 1432 2918 2996 3011", "structure_Å": "C 7.10 1.93 2.60; O 7.18 1.88 1.17; C 0.54 6.56 2.60; O 0.62 6.51 1.17"}}, {"copies": 4, "per_nm²": 4.4, "each_further_copy_eV": {"rev-vdW-DF2": 0.07, "r²SCAN+rVV10": -0.05, "optB88-vdW": -0.04, "RPBE": 0.95, "range": "1.00 eV, 360% of their mean size (0.12 eV without RPBE)", "signs": "differ"}, "mean_of_all_copies_eV": {"rev-vdW-DF2": 0.04, "r²SCAN+rVV10": -0.08, "optB88-vdW": -0.07, "RPBE": 0.91}, "in_rev-vdW-DF2": {"copies_by_their_bonds": {"O to 1 Al and 2 Co": 4}, "bonds_to_the_slab_Å": {"O–Al": "1.85", "O–Co": "2.04 to 2.05"}, "to_the_nearest_other_copy_Å": "4.91 to 4.92", "mean_bader_charge_e": -0.77, "work_function_eV": 3.12, "largest_move_of_a_slab_atom_Å": 0.24, "the_last_copy's_wavenumbers_cm-1": "99 119 159 288 295 402 1019 1131 1143 1403 1422 1428 2899 2970 2984", "structure_Å": "C -1.13 4.27 2.60; O -1.03 4.21 1.18; C 3.79 4.27 2.60; O 3.88 4.21 1.18; C -2.77 8.91 2.60; O -2.67 8.84 1.18; C 2.15 8.91 2.60; O 2.24 8.84 1.18"}}, {"copies": 6, "per_nm²": 6.6, "each_further_copy_eV": {"rev-vdW-DF2": 0.35, "r²SCAN+rVV10": 0.51, "optB88-vdW": 0.16, "RPBE": 1.3, "range": "1.14 eV, 197% of their mean size (0.35 eV without RPBE)", "signs": "agree"}, "mean_of_all_copies_eV": {"rev-vdW-DF2": 0.14, "r²SCAN+rVV10": 0.12, "optB88-vdW": 0.01, "RPBE": 1.04}, "in_rev-vdW-DF2": {"copies_by_their_bonds": {"O to 2 Al and 1 Co": 6}, "bonds_to_the_slab_Å": {"O–Al": "1.97 to 2.08", "O–Co": "2.04 to 2.08"}, "to_the_nearest_other_copy_Å": "2.92 to 2.95", "mean_bader_charge_e": -0.87, "work_function_eV": 2.61, "largest_move_of_a_slab_atom_Å": 0.18, "the_last_copy's_wavenumbers_cm-1": "124 135 268 277 300 352 971 1118 1132 1392 1414 1445 2897 3004 3035", "structure_Å": "C 6.24 7.79 2.58; O 6.70 7.43 1.27; C 4.67 4.87 2.62; O 5.11 4.99 1.25; C 6.69 1.13 2.62; O 6.78 0.57 1.29; C 1.77 1.12 2.62; O 1.86 0.57 1.29; C -0.25 4.87 2.62; O 0.19 4.99 1.25; C 1.33 7.79 2.58; O 1.78 7.44 1.27"}}, {"copies": 7, "per_nm²": 7.7, "each_further_copy_eV": {"rev-vdW-DF2": 0.44, "r²SCAN+rVV10": 0.35, "optB88-vdW": 0.28, "RPBE": 1.68, "range": "1.40 eV, 204% of their mean size (0.16 eV without RPBE)", "signs": "agree"}, "mean_of_all_copies_eV": {"rev-vdW-DF2": 0.18, "r²SCAN+rVV10": 0.15, "optB88-vdW": 0.05, "RPBE": 1.13}, "in_rev-vdW-DF2": {"copies_by_their_bonds": {"O to 2 Al and 1 Co": 6, "O to 2 Al": 1}, "bonds_to_the_slab_Å": {"O–Al": "1.95 to 2.07", "O–Co": "2.04 to 2.11"}, "to_the_nearest_other_copy_Å": "2.84 to 2.94", "mean_bader_charge_e": -0.87, "work_function_eV": 2.49, "largest_move_of_a_slab_atom_Å": 0.21, "the_last_copy_is_bonded": "O to 2 Al", "the_last_copy's_wavenumbers_cm-1": "134 218 228 282 307 382 949 1113 1136 1403 1439 1446 2929 3004 3009", "structure_Å": "C 4.31 5.56 2.49; O 4.99 5.13 1.30; C 1.11 1.04 2.49; O 1.74 0.54 1.30; C 6.82 7.34 2.72; O 6.78 7.37 1.28; C 1.72 8.08 2.59; O 1.87 7.50 1.29; C 7.71 2.64 2.59; O 8.30 2.69 1.29; C -0.13 5.31 2.63; O 0.18 5.09 1.25; C 3.81 2.52 2.72; O 3.64 2.64 1.29"}}, {"copies": 8, "per_nm²": 8.8, "each_further_copy_eV": {"rev-vdW-DF2": 0.64, "r²SCAN+rVV10": 0.6, "optB88-vdW": 0.47, "RPBE": 1.89, "range": "1.42 eV, 158% of their mean size (0.17 eV without RPBE)", "signs": "agree"}, "mean_of_all_copies_eV": {"rev-vdW-DF2": 0.24, "r²SCAN+rVV10": 0.21, "optB88-vdW": 0.1, "RPBE": 1.23}, "in_rev-vdW-DF2": {"copies_by_their_bonds": {"O to 2 Al and 1 Co": 8}, "bonds_to_the_slab_Å": {"O–Al": "1.98 to 2.02", "O–Co": "2.06 to 2.17"}, "to_the_nearest_other_copy_Å": "2.85", "mean_bader_charge_e": -0.87, "work_function_eV": 2.35, "largest_move_of_a_slab_atom_Å": 0.22, "the_last_copy's_wavenumbers_cm-1": "192 226 261 307 359 374 963 1113 1134 1387 1414 1442 2876 2983 3012", "structure_Å": "C 6.91 7.28 2.72; O 6.81 7.35 1.30; C 7.65 3.28 2.49; O 8.28 2.83 1.29; C 0.36 4.96 2.73; O 0.26 5.03 1.30; C 1.10 7.92 2.49; O 1.73 7.47 1.29; C 6.91 0.33 2.72; O 6.82 0.40 1.30; C 4.37 5.60 2.49; O 5.01 5.15 1.29; C 3.63 2.65 2.72; O 3.54 2.71 1.30; C 1.09 0.96 2.49; O 1.73 0.52 1.29"}}, {"copies": 9, "per_nm²": 9.9, "mean_of_all_copies_eV": {"rev-vdW-DF2": 0.39, "r²SCAN+rVV10": 0.37, "optB88-vdW": 0.23, "RPBE": 1.37}, "in_rev-vdW-DF2": {"copies_by_their_bonds": {"O to 2 Al and 1 Co": 6, "O to 2 Al": 2, "O to 1 Al": 1}, "bonds_to_the_slab_Å": {"O–Al": "1.79 to 2.15", "O–Co": "2.01 to 2.16"}, "to_the_nearest_other_copy_Å": "2.61 to 2.86", "mean_bader_charge_e": -0.86, "work_function_eV": 2.65, "moment_of_the_cell_μB": 2.47, "largest_move_of_a_slab_atom_Å": 1.21, "the_last_copy_is_bonded": "O to 2 Al and 1 Co", "the_last_copy's_wavenumbers_cm-1": "197 239 259 300 328 386 935 1102 1118 1404 1450 1451 2988 3057 3068", "structure_Å": "C 1.13 1.31 2.45; O 1.73 0.67 1.31; C 4.98 5.43 2.60; O 5.23 5.09 1.23; C -0.60 5.26 2.57; O 0.02 5.14 1.28; C 3.81 9.20 2.69; O 3.63 9.47 1.29; C 1.05 8.17 2.49; O 1.60 7.49 1.35; C 7.47 2.83 2.49; O 8.23 2.72 1.28; C 3.80 2.55 2.75; O 3.69 2.64 1.31; C 2.22 5.53 4.22; O 2.07 5.15 2.89; C -2.82 7.65 2.72; O -2.94 7.42 1.30"}}, {"copies": 10, "per_nm²": 11.0, "mean_of_all_copies_eV": {"rev-vdW-DF2": 0.54, "r²SCAN+rVV10": 0.53, "optB88-vdW": 0.38, "RPBE": 1.56}, "in_rev-vdW-DF2": {"copies_by_their_bonds": {"O to 2 Al and 1 Co": 6, "O to 1 Al": 2, "O to 2 Al": 1, "O to 1 Al and 2 Co": 1}, "bonds_to_the_slab_Å": {"O–Al": "1.78 to 2.07", "O–Co": "2.00 to 2.21"}, "to_the_nearest_other_copy_Å": "2.57 to 2.96", "mean_bader_charge_e": -0.84, "work_function_eV": 2.74, "moment_of_the_cell_μB": 3.55, "largest_move_of_a_slab_atom_Å": 1.22, "the_last_copy_is_bonded": "O to 2 Al and 1 Co", "the_last_copy's_wavenumbers_cm-1": "201 249 296 372 400 500 908 1098 1114 1406 1459 1470 2986 3056 3063", "structure_Å": "C 1.57 8.09 2.63; O 1.78 7.49 1.34; C 7.44 3.28 2.28; O 8.23 2.82 1.19; C 5.98 7.82 2.43; O 6.67 7.33 1.27; C 3.86 2.16 2.66; O 4.02 2.30 1.23; C 0.85 2.40 2.54; O 0.96 2.64 1.13; C 2.32 5.26 4.22; O 2.32 5.15 2.84; C -1.39 8.64 3.84; O -1.25 8.78 2.46; C 5.13 5.12 2.69; O 5.22 5.01 1.26; C -0.46 5.51 2.61; O 0.09 5.24 1.30; C 7.16 0.52 2.75; O 7.00 0.35 1.32"}}, {"copies": 11, "per_nm²": 12.1, "mean_of_all_copies_eV": {"rev-vdW-DF2": 0.75, "r²SCAN+rVV10": 0.75, "optB88-vdW": 0.58, "RPBE": 1.8}, "in_rev-vdW-DF2": {"copies_by_their_bonds": {"O to 2 Al and 1 Co": 5, "O to 1 Al": 3, "O to 2 Al": 2, "O to 1 Al and 2 Co": 1}, "bonds_to_the_slab_Å": {"O–Al": "1.79 to 2.15", "O–Co": "1.97 to 2.13"}, "to_the_nearest_other_copy_Å": "2.56 to 2.79", "mean_bader_charge_e": -0.84, "work_function_eV": 2.93, "moment_of_the_cell_μB": 3.0, "largest_move_of_a_slab_atom_Å": 1.36, "the_last_copy_is_bonded": "O to 1 Al", "the_last_copy's_wavenumbers_cm-1": "139 208 213 274 283 384 1138 1151 1159 1442 1444 1450 2806 2840 2862", "structure_Å": "C 4.18 1.79 3.71; O 4.12 1.72 2.32; C 6.06 7.29 2.47; O 6.71 7.23 1.19; C 7.26 3.04 2.31; O 8.13 2.68 1.21; C 6.77 -0.41 3.09; O 6.99 -0.01 1.72; C 1.01 7.89 2.33; O 1.76 7.43 1.20; C -0.61 5.34 2.56; O 0.08 5.20 1.29; C 2.23 5.30 4.23; O 2.26 5.56 2.88; C 4.83 4.70 2.58; O 5.20 4.90 1.20; C 1.36 2.83 2.50; O 1.06 2.78 1.09; C 1.84 -0.25 2.79; O 2.07 0.06 1.39; C 9.16 1.18 4.35; O 9.14 1.09 2.97"}}, {"copies": 12, "per_nm²": 13.2, "mean_of_all_copies_eV": {"rev-vdW-DF2": 0.92, "r²SCAN+rVV10": 0.9, "optB88-vdW": 0.74, "RPBE": 2.0}, "in_rev-vdW-DF2": {"copies_by_their_bonds": {"O to 2 Al and 1 Co": 6, "O to 1 Al": 4, "O to 1 Al and 2 Co": 1, "O to 2 Al": 1}, "bonds_to_the_slab_Å": {"O–Al": "1.77 to 2.06", "O–Co": "1.97 to 2.20"}, "to_the_nearest_other_copy_Å": "2.59 to 2.79", "mean_bader_charge_e": -0.83, "work_function_eV": 3.11, "moment_of_the_cell_μB": 4.0, "largest_move_of_a_slab_atom_Å": 1.27, "the_last_copy_is_bonded": "O to 1 Al", "the_last_copy's_wavenumbers_cm-1": "207 231 281 289 342 365 1083 1138 1159 1438 1451 1456 2847 2877 2907", "structure_Å": "C 1.06 2.73 2.45; O 1.08 2.74 1.02; C 4.92 4.60 2.53; O 5.27 4.84 1.14; C 1.89 -0.28 2.70; O 2.17 0.03 1.31; C 6.27 0.89 2.92; O 6.68 0.55 1.55; C 2.12 5.16 4.22; O 2.24 5.29 2.86; C 7.48 3.33 2.17; O 8.31 2.77 1.14; C 1.14 7.93 2.36; O 1.85 7.47 1.20; C -0.44 5.43 2.56; O 0.16 5.21 1.25; C 9.19 1.10 4.27; O 9.00 0.80 2.93; C 4.16 7.54 4.23; O 3.80 7.53 2.90; C 6.45 7.08 2.54; O 6.95 7.13 1.19; C 3.62 1.94 3.92; O 3.62 1.91 2.52"}}], "denser_layers": "With 13 copies PET-MAD's relaxations left no such layer: one of the slab's atoms left its site (51 starts); two copies came within bonding distance (10 starts); a copy rose out of contact with the slab (2 starts); a copy broke up (1 start). DFT didn't try that count. So the last row is where the search ended, and a real layer may saturate before or after it.", "lower_structures": ["In rev-vdW-DF2, with 12 in the cell, a start in which one of the slab's atoms left its site ended 0.46 eV a cell lower, so that layer is at best metastable."], "whether_the_methods_agree_on_further_copies": {"margin_eV": 0.05, "on_each_member's_sign": {"agree": 3, "disagree": 3}, "on_each_pair's_order": {"agree": 12, "disagree": 1, "too_close_to_tell": 2}}, "doubts": ["Some of these results are doubtful; see the notes after them."], "notes_on_the_results": {"doubts": ["The layer of 9 has a moment, but r²SCAN+rVV10 would make the whole slab a magnet. So that method ran without spin, and its energy includes rev-vdW-DF2's change with spin, of -0.03 eV.", "The layer of 10 has a moment, but r²SCAN+rVV10 would make the whole slab a magnet. So that method ran without spin, and its energy includes rev-vdW-DF2's change with spin, of -0.12 eV.", "The layer of 10 has a moment in RPBE that differs from rev-vdW-DF2's by over 2 μB, so that energy may include the slab's own magnetism.", "The layer of 11 has a moment, but r²SCAN+rVV10 would make the whole slab a magnet. So that method ran without spin, and its energy includes rev-vdW-DF2's change with spin, of -0.04 eV.", "The layer of 11 had the program's warning on its electronic state: unconfirmed state.", "The layer of 12 has a moment, but r²SCAN+rVV10 would make the whole slab a magnet. So that method ran without spin, and its energy includes rev-vdW-DF2's change with spin, of -0.07 eV.", "With 9, 10, 11, 12 in the cell, atoms of the slab move by up to 1.4 Å, which the listed structures don't show. So those energies include a lifting of atoms or a rebuilding of the face, which wasn't searched for itself. They can lie several eV a cell above the lowest, so no further copy's energy is listed between such a row and the next."]}, "run_times": ["a search for a fragment's layers with the learned potential PET-MAD (144 atoms): 6,598 s on 16 vCPUs (AMD EPYC).", "anneals by molecular dynamics, and relaxations with a learned potential, and not DFT, 10 runs (69 to 124 atoms): 102 to 158 s each on one shared H100.", "relaxations with a learned potential, and not DFT, 10 runs (69 to 124 atoms): 1 to 6 s each on one shared H100.", "rev-vdW-DF2 relaxation of a slab in our DFT code, 42 runs (64 to 124 atoms): 17 to 396 s each on 16 vCPUs (AMD EPYC, Intel Xeon).", "rev-vdW-DF2 single point on a slab in our DFT code, with a search for lower electronic states, 16 runs (64 to 124 atoms): 11 to 805 s each on 16 vCPUs (AMD EPYC).", "r²SCAN+rVV10 single point on a slab in our DFT code, with a search for lower electronic states, 11 runs (64 to 124 atoms): 66 to 173 s each on 16 vCPUs (AMD EPYC).", "optB88-vdW single point on a slab in our DFT code, with a search for lower electronic states, 7 runs (64 to 104 atoms): 23 to 56 s each on 16 vCPUs (AMD EPYC).", "RPBE single point on a slab in our DFT code, with a search for lower electronic states, 7 runs (64 to 104 atoms): 18 to 42 s each on 16 vCPUs (AMD EPYC).", "rev-vdW-DF2 force constants of an adsorbate by finite differences in our DFT code, 10 runs (69 to 124 atoms): 323 to 761 s each on 16 vCPUs (AMD EPYC, Intel Xeon).", "optB88-vdW single point on a slab in our DFT code, with a search for lower electronic states, 4 runs (109 to 124 atoms): 214 to 553 s each on 32 vCPUs (AMD EPYC, Intel Xeon).", "RPBE single point on a slab in our DFT code, with a search for lower electronic states, 4 runs (109 to 124 atoms): 136 to 424 s each on 32 vCPUs (AMD EPYC, Intel Xeon).", "rev-vdW-DF2 single point on a slab in our DFT code, with a search for lower electronic states (114 atoms): 346 s on 32 vCPUs (AMD EPYC)."]}